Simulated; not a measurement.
{"formula": "La2ScAl", "space_group": "P2_1/m", "property": "orbital make-up of the electronic states", "method": {"name": "r²SCAN, with Löwdin's projections of the states", "program": "our DFT code", "known_error": "In our tests on 61 crystals, our DFT code and VASP agreed within 0.05 eV on a centre and 1 point on a share nine times in ten, but another choice of orbitals often changes a share by 10 to 60% of itself, and typically moves a centre by 0.1 eV, or by 0.3 for an early metal's d and 0.7 for a metal's p."}, "notes": ["Our DFT code projects the states on free atoms' orbitals, made orthogonal by Löwdin's method, and our own script averages over energy, so counts and shares are approximate.", "A shell's centre is the mean energy of the middle 80% of its filled states, over all its element's atoms, and its marks are the means around their 10% and 90% points. Its count includes its share of the bonds, so a formally empty shell has one too.", "Energies are from the Fermi level, and states are counted down to −12 eV, or −17 for La 5d, Sc 3d and Al 3p. A shell may have gaps between its marks, so its centre is a mean and needn't be a level. Weight in a distant band can pull a mark far out, and the centre too.", "Densities of states are of both spins, and are converged to about 5%, except beside narrow peaks and in dips. Those at the Fermi level are averaged over about 0.1 eV, so beside a steep edge they take in its tail.", "The rest of the states lies in shells that aren't named, such as most elements' outer s, or in no orbital, as between the atoms. Most metals' empty p shells aren't projected on, so their neighbours' counts and shares take in part of that weight.", "The d shells of La and Sc are wide enough to take in part of the neighbours' states, so their weight in the filled states and at the Fermi level can be too high.", "The f shell of La is empty in the free atom, so its count is mixed in from other states, and its weight in the filled states and at the Fermi level depends much on the projection."], "structure": {"cell": {"a": 6.641, "b": 5.207, "c": 7.01, "beta": 109.92}, "sites": [["La", "2e", 0.1436, 0.25, 0.3907], ["La", "2e", 0.6572, 0.25, 0.7811], ["Sc", "2e", 0.2203, 0.25, 0.8984], ["Al", "2e", 0.6296, 0.25, 0.2694]], "relaxed_in": "r²SCAN", "starting_structure": "a calculated one from the Alexandria database"}, "values": {"filled_shells": {"La 5d": {"electrons_per_atom": 2.5, "centre_eV": -1.29, "lower_mark_eV": -3.6, "upper_mark_eV": -0.3}, "La 4f": {"electrons_per_atom": 0.1, "centre_eV": -0.78, "lower_mark_eV": -2.2, "upper_mark_eV": -0.1}, "Sc 3d": {"electrons_per_atom": 1.6, "centre_eV": -0.91, "lower_mark_eV": -2.8, "upper_mark_eV": -0.1}, "Al 3p": {"electrons_per_atom": 2.3, "centre_eV": -1.48, "lower_mark_eV": -2.6, "upper_mark_eV": -0.5}}, "states_at_the_fermi_level_per_eV_per_atom": 1.11, "mean_states_per_eV_per_atom_in_ranges_from_the_fermi_level": {"−1.5 to 0 eV": 1.09, "−0.3 to 0 eV": 0.93, "0 to 0.3 eV": 1.01, "0 to 1.5 eV": 1.31}, "shares_at_the_fermi_level_percent": {"La 5d": 45, "Sc 3d": 30, "Al 3p": 10, "La 4f": 6, "the rest": 9}, "states_at_the_fermi_level_per_eV_per_atom_of_its_element": {"La 5d": 1.0, "La 4f": 0.13, "Sc 3d": 1.32, "Al 3p": 0.45}}, "ground_state": {"method": "r²SCAN", "program": "our DFT code", "energy_above_hull_meV_per_atom": 44, "magnetic_order": "none"}, "notes_on_the_results": {"notes": ["Within 1.5 eV of the Fermi level the density of states, per eV and atom and averaged over about 0.1 eV, is highest (2.11) at the upper end of that range. Within 1.5 eV of the Fermi level it is lowest (0.77) at −0.30 eV."]}, "run_times": {"this_property": ["Our DFT code, r²SCAN single point with density of states (8 atoms, 252 k-points, 1,430-point k-mesh for the density of states): 35 s on 16 vCPUs (AMD EPYC)."]}}